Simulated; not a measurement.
{"subject": "3C-SiC with Ge on 3.7% of the C sites (1.8×10²¹ cm⁻³)", "series": ["Dopants on 3.7% of the C sites of 3C-SiC (1.8×10²¹ cm⁻³)", "Ge on C in 3C-SiC"], "host": {"name": "3C-SiC", "space_group": "F-43m", "conventional_vectors_ang": {"a": [4.357, 0.0, 0.0], "b": [0.0, 0.0, 4.357], "c": [0.0, -4.357, 0.0]}, "about": "Its lattice was relaxed beforehand in our DFT code, with r²SCAN.", "conduction_edge_at": "X", "valence_edge_at": "Γ"}, "cell": {"about": "One neutral dopant in a periodic cell with the undoped lattice, so the dopants form an ordered array, all of them substitutional, with no pairs, clusters or compensating defects. It doesn't show whether so much can be dissolved, or how much of it would be active in a real sample. In particular, one neutral dopant can't form a negative DX centre by taking another's electron.", "formula": "Si27C26Ge", "nearest_dopants_apart_ang": 9.2, "vectors_ang": [[0.0, 6.535, 6.535], [6.535, 0.0, 6.535], [6.535, 6.535, 0.0]]}, "structure": {"method": "r²SCAN in VASP 6.6.1 (our patched build), on a k-mesh of 3×3×3, through Γ, with our own optimiser. PBEsol first relaxed 6 starts with no symmetry in a cell of 64 atoms: the dopant on its site, with its neighbours moved out or in, with a bond broken in either of two ways, and shaken. r²SCAN then relaxed the lowest few there, each with the symmetry that it nearly had, and the best once more with no symmetry and a bond stretched. The lowest, and up to three others that might be lower at this concentration, were then relaxed in this cell. A form with less symmetry is taken only if it's lower by about 0.03 eV. In r²SCAN, a dopant whose valence differs from the replaced atom's began with a moment, and unless one is given lost it, or was lower without it. A hybrid's own relaxation, which wasn't run, might trap a carrier that this leaves free.", "site": "C site, beside 4 Si", "point_group": "-43m", "keeps_the_site's_symmetry": true, "dopant's_move_ang": 0.0, "bonds_ang": ["Si 2.138", "Si 2.138", "Si 2.138", "Si 2.138"], "the_replaced_atom's_bonds_ang": ["Si 1.887", "Si 1.887", "Si 1.887", "Si 1.887"], "atoms_near_the_dopant_ang": ["Ge 0.000 0.000 0.000", "Si -1.234 1.234 1.234", "Si -1.234 -1.234 -1.234", "Si 1.234 1.234 -1.234", "Si 1.234 -1.234 1.234", "C 2.215 2.215 0.003", "C -2.215 -2.215 0.003", "C 2.215 0.003 2.215", "C -0.003 -2.215 2.215", "C -2.215 0.003 -2.215", "C -0.003 2.215 -2.215", "C 0.003 2.215 2.215", "C -2.215 -0.003 2.215", "C -2.215 2.215 -0.003", "C 0.003 -2.215 -2.215", "C 2.215 -0.003 -2.215", "C 2.215 -2.215 -0.003", "Si 1.089 3.271 1.089", "Si -3.271 -1.089 1.089", "Si 1.089 1.089 3.271", "Si -1.089 -1.089 3.271", "Si -3.271 1.089 -1.089", "Si -1.089 3.271 -1.089", "Si 1.089 -1.089 -3.271", "Si 1.089 -3.271 -1.089", "Si 3.271 -1.089 -1.089", "Si 3.271 1.089 1.089", "Si -1.089 -3.271 1.089", "Si -1.089 1.089 -3.271"]}, "lattice_strain": {"method": "r²SCAN in VASP 6.6.1 (our patched build): the doped cell's stress, less the undoped cell's and corrected for the plane waves' cutoff and the forces left on its atoms, over the host's stiffness. This is the strain that would free the cell, to first order, averaged over the dopant's orientations. It includes the free carriers' own effect. The bands below are at the undoped lattice, and the gap's further change is the undoped host's under this strain, in r²SCAN.", "known_error": "Against measured lattices, for 17 dopants in Si, Ge, diamond, GaAs, GaSb and two oxides, the median error in the strain over the dopants' density was 0.25 Å³, or 9%, with every sign right, which passed our check. In those oxides, Nb's in SrTiO₃ was 1% too large, and Sn's in In₂O₃ 37% too small. It has no layered host.", "mean_linear_strain_percent": 1.037, "linear_strain_over_the_dopants'_density_ang3": 5.79, "gap's_further_change_eV": 0.02}, "bands": {"method": "Each method is a self-consistent run in VASP 6.6.1 (our patched build) on the structure above, with a Gaussian smearing of 0.08 eV and no spin–orbit coupling. Our own script unfolds its orbitals by projecting them on the host's Bloch states. A doped cell's band edge is where most of the weight of the host's edge state has gone, so the dopant's own states may lie in the gap beyond it. Where the dopant splits degenerate states, an edge or valley is the mean of those that fold onto one k-point of the cell. Changes are from the same cell with no dopant, and an edge's own shift is against the mean potential at the cores of the host's atoms beyond the dopant's neighbours. A share on an atom is that of the weight within all the atoms' spheres. Carriers count as free where over half of their orbital (or 35%, if that gives a whole number of them) lies on the host's few states nearest the edge, or nearly all on its nearest dozen, and the edge itself holds some. Two filled orbitals that share one such state evenly count as one. The plane waves reach 430 eV, with the PAW files C_GW, Ge_d_GW and Si_GW. The array folds host states near the conduction edge onto each other, and the dopant's self-consistent potential mixes them. The scattering potential is the root-mean-square matrix element between those that first become nearly level, about 0.89 eV from the edge and 0.96 Å⁻¹ apart, times the cell's volume. Where a second band is nearly level at the same wavevector, the mean includes the element with it too, which may be zero by symmetry. In the Born approximation the rate of scattering between them goes as its square. It isn't a mobility, and says nothing of scattering between other states. It's left out where the dopant mixes them strongly with further levels. Levels are from the doped cell's valence edge, and their ranges are over the k-points that were run. The dopant's own are the states with over a quarter of their weight on it, within the energies that were looked at. For these levels, an edge that isn't well defined is taken as the undoped cell's, aligned by the potential at the cores, or, in a cell with no free carriers or partly filled band, as its lowest empty level, if that is higher.", "known_error": "For 11 isovalent dopants in tetrahedral hosts and In₂O₃, HSE06's change of gap, with the lattice free, always had the measured sign, and a median error of 0.02 eV, or 18% (15 to 34% in the meta-GGAs). It missed our check on the differences between one host's dopants. In our tests on F in ZnO and Al in Si, a cutoff of 620 eV with finer grids moved the meta-GGAs' change of gap, Fermi level and mass by at most 1%. For Al in 54 atoms of Si, a finer k-mesh moved HSE06's by 3%, 1% and under 1%. The array's shape matters. For 147 dopants in two shapes of cell, scaled to one concentration, r²SCAN's change of gap differed by a median of 0.012 eV (28% of it), and for one in ten by over 0.04 eV, or more than its own size.", "HSE06, a screened hybrid": {"k_mesh": "2×2×2, through Γ", "spin": "It was run without spin.", "outcome": "It gives no free carriers.", "undoped_gap_eV": 2.224, "conduction_edge": {"shift_eV": -0.032, "weight_kept_percent": 97, "on_the_dopant_percent": 3.4}, "valence_edge": {"note": "It isn't well defined, since the dopant spreads its weight over levels that lie well apart.", "split_between": [{"shift_eV": -0.313, "weight_percent": 62}, {"shift_eV": 0.838, "weight_percent": 34}]}, "gap_between_the_cell's_filled_and_empty_bands_at_the_k_points_run_eV": 1.353, "conduction_band_at_the_level_that_one_electron_for_each_dopant_would_reach": {"slope_over_the_undoped_band's": 1.0, "at_each_pair_of_k_points": [0.99, 1.0], "with_only_the_seven_nearest_put_down_to_the_array": 0.99, "with_the_array's_own_slowing": 0.95, "weight_kept_percent": 94, "on_the_dopant_percent": 3.4, "mostly_in_its_shell": "s", "on_the_replaced_atom_when_undoped_percent": 1.2}, "scattering_potential_for_electrons_eV_ang3": 55.0, "impurity_bands_in_the_gap": [{"range_at_its_few_k_points_eV": [0.15, 0.84], "on_the_dopant_percent": 27, "on_its_neighbours_percent": 20, "can_hold_electrons": 4}], "dopant's_own_levels": [{"shell": "p", "range_at_its_few_k_points_eV": [0.43, 0.84], "on_the_dopant_percent": 27}], "energies_looked_at_eV": [-0.3, 5.7], "notes": ["Its k-mesh is too coarse to give a wide band's mean level or filling, and may part one such band into several entries."]}, "r²SCAN, a meta-GGA": {"k_mesh": "6×6×6, through Γ", "spin": "It was run without spin.", "outcome": "It gives no free carriers.", "undoped_gap_eV": 1.72, "conduction_edge": {"shift_eV": -0.026, "weight_kept_percent": 97, "on_the_dopant_percent": 3.2}, "valence_edge": {"note": "It isn't well defined, since the dopant spreads its weight over levels that lie well apart.", "split_between": [{"shift_eV": -0.303, "weight_percent": 61}, {"shift_eV": 0.799, "weight_percent": 35}]}, "gap_between_the_cell's_filled_and_empty_bands_at_the_k_points_run_eV": 0.895, "conduction_band_at_the_level_that_one_electron_for_each_dopant_would_reach": {"slope_over_the_undoped_band's": 0.99, "at_each_pair_of_k_points": [0.99, 0.99], "with_only_the_seven_nearest_put_down_to_the_array": 0.99, "with_the_array's_own_slowing": 0.94, "weight_kept_percent": 93, "on_the_dopant_percent": 3.3, "mostly_in_its_shell": "s", "on_the_replaced_atom_when_undoped_percent": 1.1}, "scattering_potential_for_electrons_eV_ang3": 57.0, "impurity_bands_in_the_gap": [{"mean_eV": 0.46, "range_eV": [0.07, 0.8], "filled_percent": 100, "on_the_dopant_percent": 27, "on_its_neighbours_percent": 19, "can_hold_electrons": 4}], "dopant's_own_levels": [{"shell": "p", "lies": "in the gap", "mean_eV": 0.37, "range_eV": [-0.32, 0.8], "filled_percent": 100, "on_the_dopant_percent": 27}], "energies_looked_at_eV": [-0.6, 5.2]}, "TASK, a meta-GGA made for band gaps": {"k_mesh": "6×6×6, through Γ", "spin": "It was run without spin.", "outcome": "It gives no free carriers.", "undoped_gap_eV": 1.99, "conduction_edge": {"shift_eV": -0.031, "weight_kept_percent": 97, "on_the_dopant_percent": 3.3}, "valence_edge": {"note": "It isn't well defined, since the dopant spreads its weight over levels that lie well apart.", "split_between": [{"shift_eV": -0.312, "weight_percent": 61}, {"shift_eV": 0.851, "weight_percent": 35}]}, "gap_between_the_cell's_filled_and_empty_bands_at_the_k_points_run_eV": 1.106, "conduction_band_at_the_level_that_one_electron_for_each_dopant_would_reach": {"slope_over_the_undoped_band's": 0.99, "at_each_pair_of_k_points": [0.99, 0.99], "with_only_the_seven_nearest_put_down_to_the_array": 0.99, "with_the_array's_own_slowing": 0.94, "weight_kept_percent": 93, "on_the_dopant_percent": 3.3, "mostly_in_its_shell": "s", "on_the_replaced_atom_when_undoped_percent": 1.1}, "scattering_potential_for_electrons_eV_ang3": 63.0, "impurity_bands_in_the_gap": [{"mean_eV": 0.49, "range_eV": [0.09, 0.85], "filled_percent": 100, "on_the_dopant_percent": 28, "on_its_neighbours_percent": 19, "can_hold_electrons": 4}], "dopant's_own_levels": [{"shell": "p", "lies": "in the gap", "mean_eV": 0.36, "range_eV": [-0.46, 0.85], "filled_percent": 100, "on_the_dopant_percent": 28}], "energies_looked_at_eV": [-0.6, 5.5]}, "LAK, a meta-GGA made for gaps and bonding": {"k_mesh": "6×6×6, through Γ", "spin": "It was run without spin.", "outcome": "It gives no free carriers.", "undoped_gap_eV": 2.132, "conduction_edge": {"shift_eV": -0.052, "weight_kept_percent": 97, "on_the_dopant_percent": 3.3}, "valence_edge": {"note": "It isn't well defined, since the dopant spreads its weight over levels that lie well apart.", "split_between": [{"shift_eV": -0.302, "weight_percent": 62}, {"shift_eV": 0.839, "weight_percent": 34}]}, "gap_between_the_cell's_filled_and_empty_bands_at_the_k_points_run_eV": 1.241, "conduction_band_at_the_level_that_one_electron_for_each_dopant_would_reach": {"slope_over_the_undoped_band's": 1.0, "at_each_pair_of_k_points": [1.0, 1.0], "with_only_the_seven_nearest_put_down_to_the_array": 0.99, "with_the_array's_own_slowing": 0.93, "weight_kept_percent": 92, "on_the_dopant_percent": 3.3, "mostly_in_its_shell": "s", "on_the_replaced_atom_when_undoped_percent": 1.1}, "scattering_potential_for_electrons_eV_ang3": 64.0, "impurity_bands_in_the_gap": [{"mean_eV": 0.5, "range_eV": [0.13, 0.84], "filled_percent": 100, "on_the_dopant_percent": 27, "on_its_neighbours_percent": 20, "can_hold_electrons": 4}], "dopant's_own_levels": [{"shell": "p", "lies": "in the gap", "mean_eV": 0.35, "range_eV": [-0.79, 0.84], "filled_percent": 100, "on_the_dopant_percent": 28}], "energies_looked_at_eV": [-0.6, 5.6]}, "agreement": "The methods agree on the number of free carriers."}, "run_times": ["PBEsol relaxation of a doped cell in VASP, 6 runs (64 atoms): 110 to 310 s each on 8 vCPUs (AMD EPYC).", "r²SCAN relaxation of a doped cell in VASP, 2 runs (54 to 64 atoms): 322 to 493 s each on 8 vCPUs (AMD EPYC).", "r²SCAN relaxation of a doped cell in VASP (64 atoms): 1,271 s on 16 vCPUs (AMD EPYC).", "r²SCAN stress of the doped cell in VASP (54 atoms): 730 s on 16 vCPUs (AMD EPYC).", "r²SCAN stress of the undoped cell in VASP (54 atoms): 946 s on 16 vCPUs (AMD EPYC).", "r²SCAN bands of the doped cell in VASP (54 atoms): 362 s on 16 vCPUs (AMD EPYC).", "r²SCAN bands of the undoped cell in VASP (54 atoms): 290 s on 32 vCPUs (AMD EPYC).", "TASK bands of the doped cell in VASP (54 atoms): 580 s on 16 vCPUs (AMD EPYC).", "TASK bands of the undoped cell in VASP (54 atoms): 281 s on 32 vCPUs (AMD EPYC).", "LAK bands of the doped cell in VASP (54 atoms): 350 s on 16 vCPUs (Intel Xeon).", "LAK bands of the undoped cell in VASP (54 atoms): 185 s on 32 vCPUs (AMD EPYC).", "HSE06 bands of the doped cell in VASP (54 atoms): 809 s on 32 vCPUs (Intel Xeon).", "HSE06 bands of the undoped cell in VASP (54 atoms): 995 s on 32 vCPUs (AMD EPYC)."]}